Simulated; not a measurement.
{"step": "Mo(NH3)(CO)* → Mo(NH3)* + CO*", "face": "β-Mo₂N(001)", "about": "Part of a network of reactions for the thermal atomic layer deposition of Mo2N on itself. The slab was cut from the crystal at rev-vdW-DF2's lattice (a = 4.244, c = 7.987 Å), and is 10.3 Å thick, with its lowest 67% of atoms held and Mo and N outermost. In rev-vdW-DF2 it had the lowest surface energy of 12 endings with the film's own formula, of 8 low-index faces that aren't polar, each in its smallest cell. In rev-vdW-DF2's tests of this slab with Cl, CO and an adatom, a finer k-mesh than the energies' moved an energy of adsorption by up to 0.03 eV (1.3%), a wider cell (where the site was the same) by 0.01 eV (0.4%), and more held layers by 0.01 eV (0.6%), where the percentages are of those energies' mean size. In rev-vdW-DF2 3.5% of the bulk crystal's phonon modes are imaginary, down to 125i cm⁻¹, so it may distort, though this slab didn't. By that functional's static energies this ending would take up more N wherever the film is stable, so a lone fragment here binds to a face that would probably be partly covered. Vibrations are taken on a rigid slab, so by the reduced mass the stretch of a bond to one of its N, other than H's, can be a quarter or more too low. The film is taken to be this form of the crystal, though it may grow in another, or be amorphous.", "method": "Plane-wave PAW DFT in our DFT code. rev-vdW-DF2 made the structures and vibrations, from starts that learned potentials proposed, and r²SCAN+rVV10, optB88-vdW and RPBE are single points on those structures. optB88-vdW is close kin to rev-vdW-DF2, so their agreement shows little, and RPBE has no dispersion, so it binds large fragments too weakly. A star marks what is adsorbed. Each fragment is alone in its cell on a clean face, where a film that grows is crowded and rough. Energies are electronic, with no zero-point energy unless they say so. The slab is Mo72N36, with its lowest 72 atoms held, in a cell of 1.08 nm² by 27.5 Å, with a dipole correction. Its k-mesh is 2×2 shifted for structures and 3×3 shifted for energies, which are extrapolated from a Gaussian smearing of 0.2 eV. Each energy had a search for lower electronic states. rev-vdW-DF2's also tested for a magnet, and the other methods have spin only where it found one. Wavenumbers are with the slab held still, so by the reduced mass the stretch of a bond to one of its atoms is too low, by up to about half where that atom is much the lighter. Reactants and products are each at their lowest found, and apart, from runs that aren't among those timed here. Atoms count as bonded within 1.22 times the sum of their covalent radii plus 0.1 Å, and hollows of different stacking aren't told apart.", "search": "The learned potential PET-MAD began 18 scans and 40 guesses with the bonds half made, and refined the lowest, which it also tried at 24 other places. Another learned potential climbed from 32 copies of the lowest tops. DFT tried 4 of the lowest paths, and a lower one may exist. Moves between sites and conformers are taken to be faster than the step. One calculator jumped between all these structures, which is the likely cause of any warning on its trajectory's energy.", "known_errors": ["Against 15 barriers of small molecules on Ru, Rh, Ir and NiAl, derived from measurements (three are those of functionals that match molecular beams, one of them RPBE), the mean absolute error was 0.41 eV (46% of the mean size) in rev-vdW-DF2, 0.50 (55%) in r²SCAN+rVV10, 0.35 (39%) in optB88-vdW and 0.16 (18%) in RPBE. On average rev-vdW-DF2 put the 7 from the gas 0.56 eV (77%) too low, the 5 splittings on the surface 0.29 eV (31%) too low and the 3 recombinations 0.28 eV (22%) too high. In rev-vdW-DF2, 29 differences between them of over 0.2 eV (0.87 on average) were 58% off, and 86% had the right sign. So rev-vdW-DF2 missed our pass mark (0.2 eV and 25%, with differences under 50% off and 85% right in sign). RPBE met it. Trends between faces are barely tested. No measured case had a halogen, a precursor or a large ligand, or was on Mo or a silicide.", "In all 26 whole reactions that were checked against tabulated enthalpies (of metal halides, carbonyls and RuO₄), all four methods put the way from the gaseous precursor to the film too far uphill, by a mean 1.6 to 1.9 eV a molecule (47% to 57% of the mean size). Their spread doesn't show this error, and how it's shared among the steps is unknown.", "A random 162 steps were searched again on PET-MAD alone, about three times as hard and from another seed. In rev-vdW-DF2 its top was over 0.1 eV lower (about 14% of a typical barrier) in 24, and that much higher in 11. Only 10 of the lower ones were converged saddles that lead to the products, and those were at most 0.5 eV lower.", "As a test of the program alone, VASP made r²SCAN+rVV10 single points on the same structures for 1099 steps of smaller fragments without spin. Its barriers differed from our DFT code's by a mean 0.004 eV (0.6% of their mean size), and by at most 0.03."], "outcome": "The top is a saddle that was converged on DFT's forces, with a negative curvature along its mode. DFT relaxations from its two sides gave the structures before and after it. Those could stop at 0.05 eV/Å, so either may be a shelf and no true minimum.", "top_above_the_reactants_eV": {"rev-vdW-DF2": 0.48, "r²SCAN+rVV10": 0.55, "optB88-vdW": 0.48, "RPBE": 0.49, "range": "0.07 eV, 14% of their mean size (0.07 eV without RPBE)"}, "reaction_energy_eV": {"rev-vdW-DF2": 0.1, "r²SCAN+rVV10": 0.31, "optB88-vdW": 0.23, "RPBE": 0.29, "range": "0.21 eV, 90% of their mean size (0.21 eV without RPBE)", "signs": "agree"}, "rates": {"about": "By transition-state theory, at kT/h over the highest in free energy of the top and the two sides, with no tunnelling, diffusion or count of equivalent paths. Where two fragments meet, a constant is per site, and is to be multiplied by both coverages. The adsorbate's atoms vibrate harmonically on a rigid slab, with imaginary modes and those under 50 cm⁻¹ raised to that, which understates the entropy of what is loosely bound.", "°C": [200, 300, 400], "forward": {"rev-vdW-DF2_zero_point_change_to_the_top_eV": -0.02, "rev-vdW-DF2_prefactor_over_the_top_at_300_°C_per_s": "5.9e+12", "log10_rate_constant_per_s": {"rev-vdW-DF2": [7.8, 8.7, 9.3], "r²SCAN+rVV10": [7.0, 8.0, 8.8], "optB88-vdW": [7.8, 8.7, 9.3], "RPBE": [7.6, 8.6, 9.2], "range": [0.8, 0.7, 0.5], "range_without_RPBE": [0.8, 0.7, 0.5]}}, "backward": {"rev-vdW-DF2_zero_point_change_to_the_top_eV": 0.03, "rev-vdW-DF2_prefactor_over_the_top_at_300_°C_per_s": "7.8e+11", "log10_rate_constant_per_s": {"rev-vdW-DF2": [7.5, 8.2, 8.8], "r²SCAN+rVV10": [8.9, 9.4, 9.8], "optB88-vdW": [8.9, 9.4, 9.8], "RPBE": [9.4, 9.8, 10.1], "range": [1.9, 1.6, 1.3], "range_without_RPBE": [1.4, 1.2, 1.0]}}}, "in_rev-vdW-DF2": {"apart": {"Mo(NH3)(CO)*": "Mo to 3 Mo and 1 N; C to 1 Mo", "Mo(NH3)*": "Mo to 5 Mo", "CO*": "C to 4 Mo; O to 1 Mo"}, "along_the_path": {"before": {"eV_against_the_top_on_the_structures_mesh": -0.36, "parting_Mo1–C2_Å": 2.24, "bonded": "Mo to 3 Mo and 1 N; C to 4 Mo"}, "top": {"eV_against_the_top_on_the_structures_mesh": 0.0, "parting_Mo1–C2_Å": 3.33, "bonded": "Mo to 3 Mo and 1 N; C to 1 Mo"}, "after": {"eV_against_the_top_on_the_structures_mesh": -0.05, "parting_Mo1–C2_Å": 3.85, "bonded": "Mo to 3 Mo and 1 N; C to 1 Mo"}}, "at_the_top": {"bonds_to_the_slab_Å": {"Mo1–N(s)": [2.02], "Mo1–Mo(s)": [2.25, 2.75, 2.91], "C2–Mo(s)": [1.98]}, "own_bonds_Å": {"C2–O3": 1.19, "Mo1–N4": 2.26, "N4–H5": 1.02, "N4–H6": 1.02, "N4–H7": 1.03}, "bader_charge_e": -0.11, "bader_charges_e": {"Mo1": 0.45, "C2": 0.55, "O3": -1.19, "N4": -1.09, "H5": 0.38, "H6": 0.37, "H7": 0.41}, "work_function_eV": {"clean": 4.15, "with_it": 3.33}, "d_band_centre_of_the_bonded_atoms_when_clean_eV": -0.3, "largest_move_of_a_slab_atom_Å": 0.36, "wavenumbers_cm-1": "59i 68 77 91 124 131 178 239 364 374 394 404 535 563 1157 1586 1597 1711 3321 3422 3443", "structure_Å": "Mo1 0.00 0.00 1.48; C2 -3.09 -1.26 1.55; O3 -2.76 -0.87 2.63; N4 -0.56 1.02 3.42; H5 -0.55 2.03 3.27; H6 0.01 0.81 4.25; H7 -1.53 0.73 3.62; Mo(s) -0.90 1.06 -0.29; N(s) 0.88 -0.78 -0.17; Mo(s) -0.92 -1.98 -0.20; Mo(s) 2.16 0.97 -0.21; Mo(s) -3.73 -1.94 -0.19"}}, "run_times": ["a search for a fragment's poses with the learned potential PET-MAD (115 atoms): 1,552 s on 16 vCPUs (AMD EPYC).", "a search for a step's saddles with the learned potential PET-MAD (115 atoms): 2,975 s on 16 vCPUs (AMD EPYC).", "rev-vdW-DF2 search for a saddle and its ends in our DFT code, with the learned potential PET-MAD choosing the steps, 2 runs (115 atoms): 1,943 to 2,050 s each on 16 vCPUs (Intel Xeon).", "rev-vdW-DF2 relaxation of a slab in our DFT code (108 atoms): 56 s on 16 vCPUs (AMD EPYC).", "rev-vdW-DF2 single point on a slab in our DFT code, with a search for lower electronic states, 3 runs (108 to 115 atoms): 31 to 1,487 s each on 16 vCPUs (AMD EPYC, Intel Xeon).", "r²SCAN+rVV10 single point on a slab in our DFT code, with a search for lower electronic states, 2 runs (108 to 115 atoms): 227 to 358 s each on 16 vCPUs (AMD EPYC, Intel Xeon).", "optB88-vdW single point on a slab in our DFT code, with a search for lower electronic states, 2 runs (108 to 115 atoms): 95 to 109 s each on 16 vCPUs (AMD EPYC, Intel Xeon).", "RPBE single point on a slab in our DFT code, with a search for lower electronic states, 2 runs (108 to 115 atoms): 97 to 122 s each on 16 vCPUs (AMD EPYC, Intel Xeon).", "searches for saddles and their ends with a learned potential, and not DFT (115 atoms): 27 s on one shared H100.", "rev-vdW-DF2 force constants of an adsorbate by finite differences in our DFT code, 2 runs (115 atoms): 357 to 1,313 s each on 16 vCPUs (AMD EPYC, Intel Xeon)."]}